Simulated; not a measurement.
{"formula": "NaCrS2", "space_group": "R-3m", "property": "electronic permittivity and Born charges", "method": {"name": "HSE06 perturbation theory, with the ions held, on the structure from r²SCAN, in its magnetic order", "program": "dft", "known_error": "In our tests of HSE06 on 15 magnetic insulators, beside four in which it gave no value or didn't finish, the electronic permittivity was typically 6% from the measured one, and no crystal's mean error was much over 10%, except in two compounds of Eu, whose values were 20 and 51% too high."}, "notes": ["The indices and the reflectance, at normal incidence, hold well below the gap and above the vibrations, and the polarisability is by Clausius and Mossotti's relation. A single permittivity is a mean over directions, and the single index and the reflectance follow from the mean electronic permittivity. The principal indices are listed lowest first, and the birefringence is their spread.", "Tensors have x along a and y in the plane of a and b, and a Born tensor is that of the atom at its site's listed position, with a row for each direction of the field.", "The structure's stability wasn't tested in HSE06.", "The remaining notes are on the crystal's structure and ground state.", "r²SCAN can choose the wrong magnetic order, or give one to a crystal that really has none."], "caution": "Some of these results are doubtful; see the notes after them.", "structure": {"cell": {"a": 3.578, "c": 19.336}, "sites": [["Na", "3a", 0, 0, 0], ["Cr", "3b", 0, 0, 0.5], ["S", "6c", 0, 0, 0.2336]], "relaxed_in": "r²SCAN", "starting_structure": "a measured one from the Crystallography Open Database"}, "values": {"electronic_permittivity": 6.25, "refractive_index": 2.5, "principal_refractive_indices": [2.108, 2.676, 2.676], "birefringence": 0.568, "reflectance_below_the_gap": 0.184, "electronic_polarisability_Å3_per_formula_unit": 10.9, "electronic_permittivity_tensor": [[7.16, 0, 0], [0, 7.16, 0], [0, 0, 4.44]], "born_charges_e": [{"site": "Na", "mean": 1.31, "tensor": [[1.07, 0, 0], [0, 1.07, 0], [0, 0, 1.79]]}, {"site": "Cr", "mean": 2.36, "tensor": [[3.16, 0, 0], [0, 3.16, 0], [0, 0, 0.77]]}, {"site": "S", "mean": -1.84, "tensor": [[-2.12, 0, 0], [0, -2.12, 0], [0, 0, -1.28]]}]}, "ground_state": {"method": "r²SCAN", "program": "dft", "energy_above_hull_meV_per_atom": 0, "magnetic_order": "ferromagnetic", "kind_of_order_is_decided_in_this_method": false}, "notes_on_the_results": {"notes": ["Those differ slightly, which adds to the error of any difference between the runs, and can by itself fail a check.", "The field's first k-mesh was too coarse, so HSE06's response is from a finer one.", "The remaining notes are on the crystal's structure and ground state.", "The magnetic order is undecided, since the lowest states are too close to rank with confidence.", "The gap depends on the order: in r²SCAN and on the same k-points, another state, with opposed spins and no net moment, has a gap that is 0.19 eV wider.", "Without a U, the gap in r²SCAN of a compound with moments on an open d shell can be several times too narrow."]}, "run_times": {"this_property": ["HSE06 single point (4 atoms, 64 k-points, spin-polarised): 6 s on 16 vCPUs (AMD EPYC).", "HSE06 DFPT permittivity and Born charges with their ground state (4 atoms, 64 k-points, spin-polarised): 3.2 min on 16 vCPUs (AMD EPYC).", "PBEsol+U single point, 2 runs (4 atoms, spin-polarised): 5 s (196 k-points) and 6 s (578 k-points) on 4 vCPUs (AMD EPYC).", "PBEsol+U single point with band energies, 4 runs (4 atoms, 578 k-points, spin-polarised): from 3 s to 10 s (both of those: bands at 11 k-points) on 4 vCPUs (AMD EPYC), summing to 31 s.", "PBEsol+U DFPT permittivity and Born charges with their ground state (4 atoms, 64 k-points, spin-polarised): 17 s on 4 vCPUs (AMD EPYC).", "PBEsol+U DFPT permittivity and Born charges with their ground state (4 atoms, 242 k-points, further k-points of its own for the field's response, spin-polarised): 12 s on 4 vCPUs (AMD EPYC).", "HSE06 DFPT permittivity and Born charges with their ground state (4 atoms, 256 k-points, further k-points of its own for the field's response, spin-polarised): 1.9 min on 32 vCPUs (AMD EPYC).", "Together these used 2.0 vCPU-hours."]}}